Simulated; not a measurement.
{"what": "The least recoil energy that knocks F off a surface, as in sputtering and in the ion step of plasma atomic layer etching", "surface": "bare TiN(100), then modified (added F: 12 in the cell, or 16.8 per nm²)", "kick": "It's given to the F atom, along the outward normal.", "series": "Other records change the material, its ending, the modifier, its coverage, the kicked atoms or the angle.", "method": "Born–Oppenheimer molecular dynamics in plane-wave PAW DFT, with r²SCAN in VASP, a cutoff of 400 eV and no dipole correction. It has a shifted 2×2 mesh, Gaussian smearing of 0.2 eV, whose free energy it follows, and the PAW files F, N and Ti_pv.", "search": "The kicked atoms are given one common velocity, and the rest start still, at 0 K. Velocity Verlet moves them on VASP's forces, with no thermostat and a time step that keeps each move under about 0.1 Å. As bonds stretch, the electrons are solved again from spin-polarised starts, and a lower state is taken. A trial near the threshold then goes back to about where that state became the lower. The energy that it still gains is added to the outward motion of the kicked atoms and their ligands. A trial ends once the leading atom has turned back, or has come clear, with whatever it carries, by 2.5 Å more than the covalent radii's sum and at least 4 Å, or by 0.8 Å less once it's over the whole slab and pulled by under 0.2 eV/Å. One that does neither in 1.6 ps or 700 steps, or that nears the slab's next image, counts as not leaving. One that is clear counts as leaving if it has energy to spare. That is its kinetic energy along the normal, less the binding that remains and the numerical drift of the total energy, of which a hot molecule, or one with atoms that weren't kicked, is charged only its rise's share. The binding comes from the slab and the fragment calculated apart, each neutral and as it stands. Kicks are tried until one that takes it off and one that doesn't lie within 6%. That assumes that a stronger kick never does less, which can fail where the atom runs into others or can take them with it. Where that seemed likely, a weaker kick was tried too.", "limits": "This is one site and one direction, and counts only the first flight. What leaves is taken to be neutral, and the electrons stay in their lowest state that was found. Their total spin is free to change, which a real flight may be too quick for, and would then cost more. There are no vibrations, which would spread the threshold, and no spin–orbit coupling, which would lower it for a heavy open-shell atom. It isn't the ion energy at which sputtering begins, since an ion passes on only part of its energy, and that has to be turned outwards.", "check_against_measurements": "Three thresholds in r²SCAN were checked against electron-beam damage. A threshold's largest part is the energy to free an atom, which was checked by 24 elements' cohesive energies, without zero-point or spin–orbit terms. In r²SCAN those are a mean of 0.36 eV (6%) off, and the differences between elements 0.51 eV (25%), of which 94% have the right sign. The three thresholds meet the marks that were set beforehand, and those differences miss theirs, of 20%. Neither check has a surface of this sort, so it's unchecked.", "slab": "Ti₃₂F₁₂N₃₂, over 71 Å². The slab was cut from the bulk crystal, with 4 atomic layers. The lowest 2 are held at the bulk's places. The modified layer is the lowest, in r²SCAN+rVV10 in our DFT code, of those that learned potentials proposed after 13,907 trial structures. A plasma leaves a layer that is less ordered, and often thicker. A plane of 8 F lies under all the host's free atoms, and parts them from the held layers by 3.9 Å. So the top is in effect a thin sheet on that plane, which a real surface may not form. Its lattice is r²SCAN+rVV10's, from our DFT code. Its free atoms were relaxed in r²SCAN in VASP, to a largest force of 0.02 eV/Å.", "threshold_in_r²SCAN": {"eV": 5.81, "between_eV": [5.804, 6.123], "found": "where the spare energy vanishes, by interpolation", "the_F_leaves_just_above_it_as": "F", "ratio_to_the_frozen_removal_energy": 1.04}, "doubts": ["Some of these results are doubtful; see the notes after them."], "the_kicked_atoms": {"about": "In r²SCAN, before the kick. Bonds are judged by distance, up to 1.25 times the covalent radii's sum, but none is counted between a compound's cations, and only one for an H on a non-metal. Bader's charges scatter by about 0.1 e between like atoms.", "kicked_mass_Da": 19.0, "depth_of_the_F_under_the_highest_atom_Å": 0.0, "bonds_to_the_rest_Å": {"F–Ti": [1.8]}, "Bader_charges_e": {"the_kicked_F": -0.63, "mean_of_the_atoms_that_hold_it": {"Ti": 2.02}}}, "frozen_removal_energy": {"about": "The energy to take the kicked atoms far away with every atom frozen, theirs and the slab's, as single points on the r²SCAN structure. The slab and the free atoms are each neutral, and each the lowest that a few starting spins led to. The other methods start from r²SCAN's electronic states, and only rVV10 has long-range dispersion. Nothing relaxes, so it's more than a desorption energy.", "eV": {"r²SCAN": 5.58, "r²SCAN+rVV10": 5.65, "PBEsol": 5.72, "RPBE": 5.17}, "the_methods": "agree that it costs energy", "spread_eV": 0.55, "spread_%_of_r²SCAN's": 9.9, "moments_in_r²SCAN_μB": {"free F": 1, "the slab that is left": 0.0}}, "trials_in_r²SCAN": [{"kick_eV": 5.804, "outcome": "F comes clear, but would fall back", "after_fs": 47, "steps_calculated": 26, "highest_rise_Å": 2.3, "kinetic_energy_along_the_normal_eV": 1.11, "binding_that_remains_eV": 1.13, "spare_eV": -0.01, "gained_by_changes_of_spin_state_eV": 0.02, "drift_of_the_total_energy_%_of_the_kick": -0.2}, {"kick_eV": 6.123, "outcome": "F leaves", "after_fs": 56, "steps_calculated": 31, "highest_rise_Å": 2.75, "kinetic_energy_along_the_normal_eV": 1.31, "binding_that_remains_eV": 0.94, "spare_eV": 0.41, "gained_by_changes_of_spin_state_eV": 0.02, "drift_of_the_total_energy_%_of_the_kick": -0.7}, {"kick_eV": 8.108, "outcome": "F leaves", "after_fs": 34, "steps_calculated": 27, "highest_rise_Å": 2.41, "kinetic_energy_along_the_normal_eV": 3.51, "binding_that_remains_eV": 1.17, "spare_eV": 2.3, "gained_by_changes_of_spin_state_eV": 0.02, "drift_of_the_total_energy_%_of_the_kick": 0.5}], "the_slowest_flight_that_left": {"about": "In r²SCAN, after the kick of 6.123 eV. The rise, the kinetic energy and the pull are along the normal, for the centre of mass of the kicked atoms with any ligands that hung on them, less any that have broken away. Their moment is that within the PAW spheres, which hold only part of it.", "columns": ["fs", "rise_Å", "kinetic_energy_eV", "the_cell's_potential_energy_eV", "pull_back_eV_per_Å", "moment_μB"], "rows": [[7.14, 0.53, 4.67, 1.45, 3.56, 0.0], [15.72, 1.06, 3.05, 3.01, 2.55, 0.0], [24.42, 1.51, 2.14, 3.92, 1.6, 0.0], [36.8, 2.04, 1.6, 4.41, 0.59, 0.35], [50.74, 2.58, 1.35, 4.45, 0.21, 0.47]], "hardest_pull_eV_per_Å": 3.56, "at_a_rise_of_Å": 0.53, "as_F_comes_clear": {"angle_from_the_normal_deg": 0, "kinetic_energy_of_its_sideways_motion_eV": 0.0, "kinetic_energy_of_the_slab_eV": 0.38, "largest_move_of_an_atom_of_the_slab_Å": 0.15}}, "least_energy_of_a_particle_that_could_give_the_kick": {"about": "By the kinematics of one elastic head-on collision, from the r²SCAN threshold. They hold only for one direct hit from behind the atom, as by an electron that has crossed a thin foil, and aren't thresholds for a plasma's ions.", "an_ion_eV": {"He": 10.1, "Ne": 5.82, "Ar": 6.65, "Kr": 9.65, "Xe": 13.2}, "an_electron_keV": 48.1}, "tests_of_the_method": {"The frozen removal energy in r²SCAN on a shifted 4×4 mesh": {"eV": 5.6, "difference_eV": 0.03, "difference_%": 0.5}}, "structure": {"about": "In Å, with atoms counted from 0.", "cell": [[8.449, 0.0, 0.0], [0.0, 8.449, 0.0], [0.0, 0.0, 24.2]], "symbols": ["Ti", "Ti", "Ti", "Ti", "Ti", "Ti", "Ti", "Ti", "N", "N", "N", "N", "N", "N", "N", "N", "Ti", "Ti", "Ti", "Ti", "Ti", "Ti", "Ti", "Ti", "N", "N", "N", "N", "N", "N", "N", "N", "Ti", "Ti", "N", "N", "Ti", "Ti", "N", "N", "F", "F", "F", "Ti", "Ti", "N", "N", "Ti", "Ti", "N", "N", "F", "F", "F", "Ti", "Ti", "N", "N", "Ti", "Ti", "N", "N", "F", "F", "F", "Ti", "Ti", "N", "N", "Ti", "Ti", "N", "N", "F", "F", "F"], "positions": [[2.112, 4.224, 2.0], [4.224, 6.336, 2.0], [2.112, 0.0, 2.0], [4.224, 2.112, 2.0], [6.336, 4.224, 2.0], [0.0, 6.336, 2.0], [6.336, 0.0, 2.0], [0.0, 2.112, 2.0], [4.224, 4.224, 2.0], [6.336, 6.336, 2.0], [4.224, 0.0, 2.0], [6.336, 2.112, 2.0], [0.0, 4.224, 2.0], [2.112, 6.336, 2.0], [0.0, 0.0, 2.0], [2.112, 2.112, 2.0], [4.224, 4.224, 4.112], [6.336, 6.336, 4.112], [4.224, 0.0, 4.112], [6.336, 2.112, 4.112], [0.0, 4.224, 4.112], [2.112, 6.336, 4.112], [0.0, 0.0, 4.112], [2.112, 2.112, 4.112], [6.336, 4.224, 4.112], [0.0, 6.336, 4.112], [6.336, 0.0, 4.112], [0.0, 2.112, 4.112], [2.112, 4.224, 4.112], [4.224, 6.336, 4.112], [2.112, 0.0, 4.112], [4.224, 2.112, 4.112], [6.292, 2.156, 8.068], [6.381, -2.157, 8.068], [0.0, 2.112, 8.204], [0.0, -2.112, 8.184], [0.001, 2.112, 10.123], [-0.002, -2.112, 10.427], [2.095, 2.129, 10.18], [2.129, -2.129, 10.18], [6.343, 2.106, 6.12], [6.33, -2.106, 6.12], [4.222, 2.113, 12.225], [8.405, 4.268, 8.069], [8.493, -0.044, 8.069], [2.112, 4.224, 8.204], [2.112, 0.0, 8.184], [2.112, 4.225, 10.123], [2.112, -0.002, 10.427], [4.206, 4.242, 10.182], [4.242, -0.018, 10.182], [8.455, 4.218, 6.121], [8.442, 0.006, 6.121], [6.337, 4.222, 12.225], [10.516, -2.068, 8.068], [10.605, -6.381, 8.068], [4.224, -2.112, 8.204], [4.224, -6.337, 8.184], [4.225, -2.113, 10.123], [4.223, -6.337, 10.427], [6.319, -2.096, 10.18], [6.353, -6.354, 10.18], [10.567, -2.118, 6.12], [10.554, -6.33, 6.12], [8.446, -2.111, 12.225], [4.18, 0.044, 8.069], [4.268, -4.268, 8.069], [-2.112, 0.0, 8.204], [-2.112, -4.225, 8.184], [-2.112, 0.001, 10.123], [-2.112, -4.226, 10.427], [-0.018, 0.018, 10.182], [0.018, -4.242, 10.182], [4.231, -0.006, 6.121], [4.218, -4.218, 6.121], [2.113, -0.002, 12.225]], "held_atoms": [0, 1, 2, 3, 4, 5, 6, 7, 8, 9, 10, 11, 12, 13, 14, 15, 16, 17, 18, 19, 20, 21, 22, 23, 24, 25, 26, 27, 28, 29, 30, 31], "kicked_atoms": [42], "direction_of_the_kick": [0, 0, 1], "moves_of_over_0.2_Å_by_the_end_of_the_trial_at_6.123_eV": {"F 42": [0.0, 0.0, 2.75]}}, "notes_on_the_results": {"doubts": ["At 5.804 eV much binding remained where the trajectory stopped, 1.13 eV (19% of the kick). That usually means that the fragment still shares charge with the slab, which r²SCAN exaggerates. Any further loss to the slab is neglected.", "At 6.123 eV much binding remained where the trajectory stopped, 0.94 eV (15% of the kick). That usually means that the fragment still shares charge with the slab, which r²SCAN exaggerates. Any further loss to the slab is neglected."]}, "run_times": ["r²SCAN relaxation in VASP (76 atoms): 2,053 s on 32 vCPUs (AMD EPYC).", "single point in VASP (r²SCAN), 7 runs (75 to 76 atoms): 205 to 1,115 s each on 32 vCPUs (AMD EPYC, Intel Xeon).", "single points of a free atom or molecule in VASP, in several spin states (r²SCAN) (1 atoms): 45 s on 16 vCPUs (AMD EPYC).", "a leg of a r²SCAN trajectory in VASP, 4 runs (76 atoms): 3,698 to 4,621 s each on 32 vCPUs (AMD EPYC, Intel Xeon).", "single points in VASP (r²SCAN, r²SCAN+rVV10, PBEsol, RPBE), 2 runs (75 to 76 atoms): 402 to 859 s each on 32 vCPUs (AMD EPYC).", "single points of a free atom or molecule in VASP, in several spin states (r²SCAN, r²SCAN+rVV10, PBEsol, RPBE) (1 atoms): 59 s on 16 vCPUs (AMD EPYC).", "r²SCAN single point in VASP, with Bader's charges by critic2 (76 atoms): 297 s on 32 vCPUs (AMD EPYC)."]}